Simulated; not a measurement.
{"formula": "Sr2(SO3)(SO4)", "space_group": "Cm", "property": "electric field gradients and quadrupole couplings", "method": {"name": "r²SCAN", "program": "dft", "known_error": "In our tests on 74 crystals, 83 quadrupole couplings of various elements lay typically 10% from the measured ones, and within 25% four times in five, though small ones can be far off."}, "notes": ["The gradients are for atoms at rest. Vzz is the tensor's principal value of largest size. A coupling is the size of eQVzz/h, for the isotope's tabulated quadrupole moment Q (Stone, IAEA, INDC(NDS)-0833, 2021). A site's number counts its element's sites in the structure's order.", "The remaining notes are on the crystal's structure and ground state.", "The gap in r²SCAN is typically 20 to 30% too narrow, by our tests."], "caution": "Some of these results are doubtful; see the notes after them.", "values": {"sites": {"Sr": {"Vzz_1e21_V_per_m2": 5.97, "asymmetry": 0.89, "isotope": "87Sr", "quadrupole_coupling_size_MHz": 44.1, "highest_NQR_line_MHz": 6.85}, "S1": {"Vzz_1e21_V_per_m2": -0.59, "asymmetry": 0.3, "isotope": "33S", "quadrupole_coupling_size_MHz": 0.993, "highest_NQR_line_MHz": 0.504}, "S2": {"Vzz_1e21_V_per_m2": -19.9, "asymmetry": 0.01, "isotope": "33S", "quadrupole_coupling_size_MHz": 33.4, "highest_NQR_line_MHz": 16.7}, "O1": {"Vzz_1e21_V_per_m2": 13.4, "asymmetry": 0.0, "Vzz_axis": "towards a neighbouring S", "isotope": "17O", "quadrupole_coupling_size_MHz": 8.27, "highest_NQR_line_MHz": 2.48}, "O2": {"Vzz_1e21_V_per_m2": 12.9, "asymmetry": 0.05, "Vzz_axis": "towards a neighbouring S", "isotope": "17O", "quadrupole_coupling_size_MHz": 7.98, "highest_NQR_line_MHz": 2.39}, "O3": {"Vzz_1e21_V_per_m2": 12.8, "asymmetry": 0.15, "Vzz_axis": "towards a neighbouring S", "isotope": "17O", "quadrupole_coupling_size_MHz": 7.93, "highest_NQR_line_MHz": 2.37}, "O4": {"Vzz_1e21_V_per_m2": 13.4, "asymmetry": 0.05, "Vzz_axis": "towards a neighbouring S", "isotope": "17O", "quadrupole_coupling_size_MHz": 8.29, "highest_NQR_line_MHz": 2.49}, "O5": {"Vzz_1e21_V_per_m2": 12.2, "asymmetry": 0.05, "Vzz_axis": "towards a neighbouring S", "isotope": "17O", "quadrupole_coupling_size_MHz": 7.57, "highest_NQR_line_MHz": 2.27}}}, "structure": {"cell": {"a": 8.354, "b": 8.654, "c": 4.893, "beta": 111.24}, "sites": [["Sr", "4b", 0, 0.2286, 0], ["S", "2a", 0.2499, 0, 0.6167], ["S", "2a", 0.7433, 0, 0.3843], ["O", "2a", 0.1758, 0, 0.2929], ["O", "2a", 0.4406, 0, 0.7246], ["O", "2a", 0.8534, 0, 0.7093], ["O", "4b", 0.1959, 0.1425, 0.728], ["O", "4b", 0.3, 0.3567, 0.2588]], "relaxed_in": "r²SCAN", "starting_structure": "a calculated one from the Alexandria database"}, "ground_state": {"method": "r²SCAN", "program": "dft", "energy_above_hull_meV_per_atom": 89, "magnetic_order": "none"}, "notes_on_the_results": {"notes": ["By Löwdin's projections, O1's p orbital along the axis of Vzz holds 1.44 electrons, and the two across it 1.78 each on average; O2's p orbital along the axis of Vzz holds 1.44 electrons, and the two across it 1.77 each on average; O4's p orbital along the axis of Vzz holds 1.44 electrons, and the two across it 1.78 each on average. These counts move charge from anions to cations, so they compare only between sites with like neighbours, and to about 0.03 electron. In our tests such counts followed large changes of a gradient, but not always those of about 10%.", "Where the asymmetry is near 1, Vzz's sign and axis say little."]}, "run_times": {"this_property": ["r²SCAN single point with electric field gradients (11 atoms, 288 k-points): 21 s on 4 vCPUs (AMD EPYC).", "r²SCAN single point (11 atoms, 288 k-points): 30 s on 4 vCPUs (AMD EPYC).", "Together these used 3.4 vCPU-minutes."]}}